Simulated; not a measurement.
{"reaction": "Pb(NEtMe)4 → Pb(NEtMe)3 + NEtMe", "what": "Loss of NEtMe from tetrakis(ethylmethylamido)lead as a radical, in the gas", "ligands": {"NEtMe": "ethylmethylamido"}, "about": "Each species is calculated as one uncharged molecule in vacuum, in its lowest form found, whatever its form in a real solid, liquid or vapour. Molecules are chosen to fill series, and some have never been made.", "series": ["Loss of NEtMe from M(NEtMe)4 as a radical, in the gas", "Loss of X from PbX4 as a radical, in the gas"], "method": {"program": "The DFT code, in Gaussian basis sets, with all electrons and scalar relativity (X2C).", "structures": "Shapes, conformers and spins were searched with the learned potential OrbMol-v2. The lowest few of each spin were then relaxed in PBE0-D3(BJ), which also gave the harmonic vibrations. That used x2c-TZVPPall on C and H, and the energies' basis on other atoms.", "energies": "Single points on those structures, each with a search for lower electronic states, in x2c-TZVPPall (quadruple zeta from K on) with added diffuse functions, and with no counterpoise correction. Open shells are unrestricted, and so is a singlet where that lowers it. Each species has the spin that is lowest in ωB97M-V, which is the main method. ωB97M(2) is a double hybrid.", "thermal_terms": "An ideal gas at 1 bar, of rigid rotors with PBE0-D3(BJ)'s unscaled harmonic vibrations. The entropy of modes under about 100 cm⁻¹ is damped by Grimme's formula. Only one conformer counts, so entropies and free energies of floppy molecules are rough. All the methods share these terms, and the spin–orbit shift.", "charges_and_bond_orders": "Intrinsic charges and spin populations come from the DFT code's own form of intrinsic atomic orbitals, and bond orders are Wiberg–Mayer indices in similar orbitals.", "spin_orbit_coupling": "Its shift is that of self-consistent two-component PBE0, in a triple-zeta basis with spin–orbit core potentials on heavy atoms. A light degenerate radical has its first-order lowering instead, and a free F, Cl or Br atom has its hydride's shift plus that lowering (an atom's from the DFT code's built-in PBE atom)."}, "check_against_measurements": "This reaction counts as unchecked, as the check had too few cases like it. On 36 measured main-group bond enthalpies (nearly all to H, halogens or alkyls, and none of them to Ga or In), ωB97M-V is off by a mean of 10 kJ/mol (3.1%), and passes the marks that were set beforehand.", "check_of_the_search": "Of 139 random reactions that were searched again, with 2.5 times the effort and other random starts, 0 of 263 species and 2 of 32 saddles came out over 4 kJ/mol lower. The largest fall in a barrier was 41 kJ/mol (13%). The reaction enthalpies moved by a mean of 0.1 kJ/mol (0.04%). That leaves out 1 whose repeat hadn't ended.", "products_less_reactants": {"enthalpy_at_298_K_kJ_per_mol": {"ωB97M-V": 115.1, "PBE0-D3(BJ)": 82.9, "r²SCAN-D4": 53.0, "ωB97M(2)": 122.5}, "agreement": "The 4 values agree on its sign. They span 69 kJ/mol, or 60% of ωB97M-V's.", "its_parts_kJ_per_mol": {"ωB97M-V electronic energy": 128.1, "spin–orbit shift": 2.0, "PBE0-D3(BJ) zero-point energy": -16.8, "heating to 298 K": 1.8}, "PBE0-D3(BJ)_entropy_at_298_K_J_per_mol_K": 215, "ωB97M-V_Gibbs_energy_at_1_bar_kJ_per_mol": {"298 K": 51, "500 K": 6, "700 K": -39}, "D3(BJ)_dispersion's_part_of_PBE0's_value_kJ_per_mol": 24.5}, "the_broken_bond_in_PBE0-D3(BJ)": {"ligand": "NEtMe", "distances_Å": {"Pb–N": 2.171}, "bond_order": 0.69, "relaxed_force_constant_N_per_m": 169, "ligand's_intrinsic_charge_e": -0.31, "ligand's_Bader_charge_e": -0.41, "electronic_energy_to_part_the_unrelaxed_fragments_kJ_per_mol": 149, "their_relaxation_afterwards_kJ_per_mol": {"the rest": -51, "the ligand": -4}}, "ceilings_on_the_rate": {"method": "A rough ceiling, as no path was searched: the equilibrium constant, times the rate at which the two products would rejoin if every collision of hard spheres 5 Å across did so, and at most kT/h. A barrier to rejoining, a change of spin or the need to line up makes the real rate lower, perhaps by powers of ten. It's the forward rate alone, in the high-pressure limit, so a small molecule at a reactor's pressure can be far slower, and a surface far faster. The rates aren't checked against measurements, and an error of 10 kJ/mol changes one 8-fold at 300 °C. The methods share their entropies, whose error can be tenfold too, and isn't in the spread.", "200 °C": {"log10_of_the_rate_per_s": {"ωB97M-V": 8.4, "PBE0-D3(BJ)": 12.0, "r²SCAN-D4": 13.0, "ωB97M(2)": 7.6}, "spread_across_methods_in_powers_of_ten": 5.4, "at the cap that kT/h sets": ["r²SCAN-D4"], "in_ωB97M-V": {"set_by": "the products' parting", "ΔH_kJ_per_mol": 114, "log10_of_the_prefactor_of_exp(−ΔH/RT)_per_s": 21.0}}, "300 °C": {"log10_of_the_rate_per_s": {"ωB97M-V": 10.7, "PBE0-D3(BJ)": 13.1, "r²SCAN-D4": 13.1, "ωB97M(2)": 10.0}, "spread_across_methods_in_powers_of_ten": 3.1, "at the cap that kT/h sets": ["PBE0-D3(BJ)", "r²SCAN-D4"], "in_ωB97M-V": {"set_by": "the products' parting", "ΔH_kJ_per_mol": 113, "log10_of_the_prefactor_of_exp(−ΔH/RT)_per_s": 21.0}}, "400 °C": {"log10_of_the_rate_per_s": {"ωB97M-V": 12.2, "PBE0-D3(BJ)": 13.1, "r²SCAN-D4": 13.1, "ωB97M(2)": 11.7}, "spread_across_methods_in_powers_of_ten": 1.5, "at the cap that kT/h sets": ["PBE0-D3(BJ)", "r²SCAN-D4"], "in_ωB97M-V": {"set_by": "the products' parting", "ΔH_kJ_per_mol": 112, "log10_of_the_prefactor_of_exp(−ΔH/RT)_per_s": 20.9}}}, "species": [{"species": "Pb(NEtMe)4", "name": "tetrakis(ethylmethylamido)lead", "formula": "C12H32N4Pb", "spin": "singlet", "starts_relaxed": {"by the learned potential": 48, "by DFT, until clearly higher": 2}, "in_PBE0-D3(BJ)": {"bonds_to_the_centre": [{"ligand": "NEtMe", "count": 2, "distances_Å": {"Pb–N": 2.141}, "bond_order": 0.75, "relaxed_force_constant_N_per_m": 190, "ligand's_intrinsic_charge_e": -0.33}, {"ligand": "NEtMe", "count": 1, "distances_Å": {"Pb–N": 2.127}, "bond_order": 0.77, "relaxed_force_constant_N_per_m": 203, "ligand's_intrinsic_charge_e": -0.31}, {"ligand": "NEtMe", "count": 1, "distances_Å": {"Pb–N": 2.171}, "bond_order": 0.69, "relaxed_force_constant_N_per_m": 169, "ligand's_intrinsic_charge_e": -0.31}], "angles_degrees": {"N–Pb–N": [104, 110, 114, 115]}, "centre's_charge_e": {"intrinsic": 1.25, "Bader": 1.7}, "dipole_moment_D": 1.0, "highest_filled_level_eV": -5.68, "orbital_gap_eV": 4.28, "zero_point_energy_kJ_per_mol": 1152.8, "entropy_at_298_K_J_per_mol_K": 714, "strongest_harmonic_infrared_bands_[cm⁻¹,km/mol]": [[1011, 120], [2920, 98], [2935, 119], [2940, 86], [2952, 332]], "atoms_Å": "Pb 0.000 0.000 0.000; C 0.430 2.764 -3.345; C -0.266 1.685 -2.530; N 0.677 0.803 -1.866; C 1.268 -0.168 -2.759; H 1.080 3.361 -2.704; H 1.040 2.339 -4.144; H -0.306 3.426 -3.808; H -0.950 1.120 -3.188; H -0.894 2.163 -1.773; H 1.926 -0.847 -2.212; H 0.527 -0.780 -3.300; H 1.888 0.328 -3.514; C -3.492 1.950 1.721; C -2.234 1.096 1.754; N -1.251 1.534 0.778; C -0.507 2.700 1.208; H -3.949 1.912 0.731; H -3.278 2.994 1.955; H -4.217 1.589 2.454; H -1.819 1.101 2.775; H -2.509 0.059 1.540; H -1.181 3.555 1.334; H 0.229 2.982 0.452; H 0.029 2.555 2.159; C -3.050 -0.757 -1.296; C -2.021 -1.865 -1.321; N -1.135 -1.842 -0.173; C -0.269 -3.004 -0.166; H -2.589 0.235 -1.298; H -3.674 -0.830 -0.404; H -3.696 -0.817 -2.173; H -2.541 -2.834 -1.305; H -1.472 -1.842 -2.279; H 0.418 -2.970 0.681; H 0.329 -3.130 -1.083; H -0.878 -3.910 -0.055; C 0.488 -1.075 3.071; C 1.784 -1.083 2.290; N 1.778 -0.152 1.189; C 3.016 -0.167 0.446; H 0.559 -1.725 3.944; H -0.353 -1.437 2.469; H 0.254 -0.065 3.414; H 2.019 -2.114 1.970; H 2.606 -0.791 2.961; H 3.289 -1.160 0.052; H 3.838 0.155 1.099; H 2.965 0.533 -0.390"}}, {"species": "Pb(NEtMe)3", "name": "tris(ethylmethylamido)lead", "formula": "C9H24N3Pb", "spin": "doublet", "⟨S²⟩_in_ωB97M-V": 0.768, "starts_relaxed": {"by the learned potential": 72, "by DFT, until clearly higher": 3}, "in_PBE0-D3(BJ)": {"bonds_to_the_centre": [{"ligand": "NEtMe", "count": 1, "distances_Å": {"Pb–N": 2.27}, "bond_order": 0.61, "relaxed_force_constant_N_per_m": 70, "ligand's_intrinsic_charge_e": -0.17}, {"ligand": "NEtMe", "count": 1, "distances_Å": {"Pb–N": 2.205}, "bond_order": 0.75, "relaxed_force_constant_N_per_m": 165, "ligand's_intrinsic_charge_e": -0.44}, {"ligand": "NEtMe", "count": 1, "distances_Å": {"Pb–N": 2.333}, "bond_order": 0.55, "relaxed_force_constant_N_per_m": 49, "ligand's_intrinsic_charge_e": -0.09}], "angles_degrees": {"N–Pb–N": [77, 89, 91]}, "centre's_charge_e": {"intrinsic": 0.69, "Bader": 1.08}, "centre's_intrinsic_spin_population": -0.06, "dipole_moment_D": 2.1, "highest_filled_level_eV": -5.12, "orbital_gap_eV": 2.38, "zero_point_energy_kJ_per_mol": 858.3, "entropy_at_298_K_J_per_mol_K": 615, "strongest_harmonic_infrared_bands_[cm⁻¹,km/mol]": [[1366, 155], [2901, 233], [2916, 293], [2950, 127], [3127, 123]], "atoms_Å": "Pb 0.000 0.000 0.000; C 3.300 -1.795 2.321; C 1.888 -2.011 1.786; N 1.688 -1.439 0.485; C 2.249 -2.204 -0.583; H 3.521 -0.729 2.394; H 4.055 -2.256 1.682; H 3.394 -2.233 3.318; H 1.171 -1.551 2.471; H 1.675 -3.094 1.766; H 1.817 -3.220 -0.642; H 2.084 -1.712 -1.544; H 3.333 -2.336 -0.464; C 0.874 0.972 4.250; C 0.709 1.210 2.754; N -0.316 0.390 2.147; C -1.647 0.832 2.483; H 1.679 1.592 4.655; H 1.113 -0.075 4.446; H -0.037 1.217 4.797; H 0.526 2.289 2.592; H 1.669 0.991 2.269; H -2.393 0.243 1.941; H -1.869 0.702 3.551; H -1.835 1.896 2.251; C -1.151 -2.419 -2.205; C -1.132 -3.011 -0.813; N -1.111 -2.037 0.237; C -1.270 -2.626 1.531; H -0.236 -1.864 -2.421; H -1.241 -3.209 -2.952; H -1.995 -1.737 -2.326; H -0.271 -3.698 -0.711; H -2.018 -3.650 -0.675; H -0.573 -3.464 1.695; H -1.106 -1.879 2.306; H -2.285 -3.037 1.634"}}, {"species": "NEtMe", "name": "ethylmethylaminyl radical", "formula": "C3H8N", "smiles": "CC[N]C", "spin": "doublet", "⟨S²⟩_in_ωB97M-V": 0.754}], "run_times": ["search over shapes, conformers and spins, with the learned potential OrbMol-v2, 3 runs (12 to 49 atoms): 22 to 895 s each on 4 vCPUs (AMD EPYC, Intel Xeon).", "PBE0-D3(BJ) relaxations and vibrations, in the DFT code (49 atoms): 1,229 s on 32 vCPUs (Intel Xeon).", "single points in four functionals, with PBE0's charges and bond orders, in the DFT code (49 atoms): 306 s on 32 vCPUs (AMD EPYC).", "PBE0-D3(BJ) relaxations and vibrations, in the DFT code (37 atoms): 1,769 s on 16 vCPUs (Intel Xeon).", "single points in four functionals, with PBE0's charges and bond orders, in the DFT code (37 atoms): 401 s on 16 vCPUs (AMD EPYC).", "PBE0-D3(BJ) relaxations and vibrations, in the DFT code (12 atoms): 32 s on 4 vCPUs (AMD EPYC).", "single points in four functionals, with PBE0's charges and bond orders, in the DFT code (12 atoms): 47 s on 4 vCPUs (AMD EPYC).", "PBE0 single points without and with spin–orbit coupling, in the DFT code, 2 runs (37 to 49 atoms): 54 to 200 s each on 16 vCPUs (AMD EPYC, Intel Xeon).", "PBE0 single points without and with spin–orbit coupling, in the DFT code (12 atoms): 33 s on 4 vCPUs (AMD EPYC).", "PBE0-D3(BJ) single points of the two unrelaxed fragments, in the DFT code (37 atoms): 24 s on 16 vCPUs (AMD EPYC)."]}